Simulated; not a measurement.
{"formula": "MoIr2Zn2", "space_group": "Cmmm", "property": "Mössbauer parameters", "of": {"nucleus": "193Ir"}, "method": {"name": "r²SCAN", "program": "dft", "known_error": "These runs use's own PAW data, which differ from the ground state's."}, "notes": ["Spin–orbit coupling is left out, which can move the gradients at and beside Ir. In our tests it moved some heavy elements' by next to nothing, and Bi's in Bi₂Se₃ by over half."], "structure": {"cell": {"a": 2.794, "b": 18.752, "c": 2.825}, "sites": [["Mo", "2a", 0, 0, 0], ["Ir", "4j", 0, 0.4029, 0.5], ["Zn", "4i", 0, 0.1903, 0]], "relaxed_in": "r²SCAN", "starting_structure": "a calculated one from the Alexandria database"}, "values": {"sites": {"Ir": {"isomer_shift_mm_per_s": 0.48, "quadrupole_splitting_mm_per_s": 2.2, "Vzz_1e21_V_per_m2": 14.2, "asymmetry": 0.23, "Vzz_axis": "along b"}}}, "ground_state": {"method": "r²SCAN", "program": "dft", "energy_above_hull_meV_per_atom": 73, "magnetic_order": "none"}, "notes_on_the_results": {"notes": ["The parameters are for atoms at rest. Velocities are for the γ ray of 73 keV. The splitting has the sign of eQVzz, for the ground level's tabulated quadrupole moment Q of +751 mb (Stone, IAEA, INDC(NDS)-0833, 2021).", "By Löwdin's projections in the DFT code, Ir's d orbitals hold 8.13 electrons, and dxy + dx²−y² − (dxz + dyz)/2 − dz² is −0.06, with z along the axis of Vzz. These counts move charge from anions to cations, so they compare only between sites with like neighbours, and to about 0.03 electron. A positive imbalance makes Vzz more positive, but uneven p orbitals, which aren't counted, often outweigh it.", "The isomer shift is against Ir metal, from the density at the nucleus by a straight line that is fitted to the measured shifts of 7 sites. So few sites make the known error itself unsure, and five of them are complex ions, which we calculated in salts of our own choice."]}, "run_times": {"this_property": ["r²SCAN single point with electric field gradients (5 atoms, 5,400 k-points): 39 s on 4 vCPUs (Intel Xeon).", "r²SCAN single point with electric field gradients on a coarser k-mesh as a check (5 atoms, 2,750 k-points): 34 s on 4 vCPUs (Intel Xeon).", "r²SCAN single point (5 atoms, 1,440 k-points): 25 s on 4 vCPUs (AMD EPYC).", "Together these used 6.5 vCPU-minutes."]}}